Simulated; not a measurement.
{"formula": "BaSn(AsO4)2", "space_group": "C2/m", "property": "band gap", "method": {"name": "HSE06, without phonons or spin–orbit coupling, but for the values that name the coupling", "program": "dft"}, "notes": ["The change that spin–orbit coupling makes to the gap is from HSE06 made self-consistent with it.", "Coordinates of k are in the reciprocal axes of the conventional cell."], "structure": {"cell": {"a": 8.316, "b": 5.51, "c": 7.994, "beta": 94.67}, "sites": [["Ba", "2a", 0, 0, 0], ["Sn", "2c", 0, 0, 0.5], ["As", "4i", 0.3735, 0, 0.7067], ["O", "4i", 0.2425, 0, 0.5352], ["O", "4i", 0.3092, 0, 0.8977], ["O", "8j", 0.0078, 0.249, 0.3077]], "relaxed_in": "r²SCAN", "starting_structure": "a calculated one, made by putting other elements into a structure from the Materials Project or the Crystallography Open Database and relaxing it with the learned potential PET-OMat"}, "values": {"band_gap_eV": 4.84, "gap_type": "indirect", "valence_top_at": "zone-boundary point k = (1, 0, 0)", "conduction_bottom_at": "Γ", "least_direct_gap_eV": 4.94, "least_direct_gap_at": "Γ", "band_gap_with_spin_orbit_eV": 4.84, "least_direct_gap_with_spin_orbit_eV": 4.94}, "ground_state": {"method": "r²SCAN", "program": "dft", "energy_above_hull_meV_per_atom": 0, "band_gap_eV": 3.67, "band_gap_with_spin_orbit_eV": 3.67, "magnetic_order": "none"}, "notes_on_the_results": {"on_the_method": {"known_error": "In our tests on crystals other than halides to which it gave 4 to 6 eV, HSE06 missed 14 measured band gaps by 0.4 eV on average, nearly always too narrow, and 28 edges of absorption by as much, either way."}}, "run_times": {"this_property": ["HSE06 single point with band energies (12 atoms, 30 k-points, bands at 4 k-points): 9 s on 16 vCPUs (AMD EPYC).", "HSE06 single point (12 atoms, 24 k-points): 8 s on 16 vCPUs (AMD EPYC).", "HSE06+SOC single point (12 atoms, 24 k-points): 50 s on 16 vCPUs (AMD EPYC).", "Together these used 18 vCPU-minutes."]}}